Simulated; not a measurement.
{"formula": "C2H8Cl2CoN4S2", "space_group": "Cc", "property": "magnetic ground state among collinear orders", "method": {"name": "r²SCAN+rVV10", "program": "dft", "known_error": "On insulators without a U in our tests, it told rightly whether a magnet has a net moment or is an antiferromagnet in 124 of 135, missed measured ordered moments by 0.4 μB on average, and gave an order to 9 of 22 that really have none. Its competing phases and elements may have used any of our builds. Put on one zero, their energies agreed within 0.13 meV per atom in nine of ten, but about one magnetic run in fifty ended in another state."}, "notes": ["The moments are spins alone, and a site's is that within a sphere whose radius is about 0.4 of its atom's shortest bond.", "A label such as S1 counts that element's sites, in the structure's order.", "Without a U, the gap in r²SCAN+rVV10 of a compound with moments on an open d shell can be several times too narrow."], "caution": "Some of these results are doubtful; see the notes after them.", "values": {"magnetic_order": "ferromagnetic", "kind_of_order_is_decided_in_this_method": false, "net_moment_μB_per_formula_unit": 3.0, "magnetisation_T": 0.15, "site_moments_μB": {"Co": 2.4, "S1": 0.04, "S2": 0.03, "Cl1": 0.07, "Cl2": 0.07}, "list_of_orders": [{"order": "spins opposed in all of the Co–Co pairs at 6.15 Å, none at 6.70 Å and all at 6.93 Å", "energy_meV_per_magnetic_atom": -0.3}, {"order": "spins opposed in half of the Co–Co pairs at 6.15 Å, half at 6.70 Å and all at 6.93 Å", "energy_meV_per_magnetic_atom": -0.2}, {"order": "spins opposed in none of the Co–Co pairs at 6.15 Å, all at 6.70 Å and all at 6.93 Å", "energy_meV_per_magnetic_atom": -0.2}, {"order": "spins opposed in half of the Co–Co pairs at 6.15 Å, half at 6.70 Å and half at 6.93 Å", "energy_meV_per_magnetic_atom": -0.2}, {"order": "parallel spins", "energy_meV_per_magnetic_atom": 0}]}, "structure": {"cell": {"a": 8.205, "b": 11.167, "c": 10.724, "beta": 103.46}, "sites": [["Co", "4a", -0.0094, 0.1798, -0.0009], ["C", "4a", 0.1113, 0.2453, 0.526], ["C", "4a", 0.3364, 0.0359, 0.0796], ["N", "4a", 0.0027, 0.1868, 0.577], ["N", "4a", 0.0672, 0.2793, 0.404], ["N", "4a", 0.288, -0.0018, 0.458], ["N", "4a", 0.4937, 0.0166, 0.1427], ["H", "4a", 0.0337, 0.1593, 0.6692], ["H", "4a", 0.0387, 0.4439, 0.7288], ["H", "4a", 0.0752, 0.4748, 0.0994], ["H", "4a", 0.1655, 0.0053, 0.9118], ["H", "4a", 0.1481, 0.3279, 0.3659], ["H", "4a", 0.3677, 0.044, 0.4159], ["H", "4a", 0.3834, 0.3289, 0.0265], ["H", "4a", 0.4524, 0.2396, 0.8482], ["S", "4a", 0.1988, 0.1021, 0.1577], ["S", "4a", 0.3058, 0.2798, 0.6209], ["Cl", "4a", 0.1083, 0.3378, 0.9208], ["Cl", "4a", 0.3841, 0.4392, 0.331]], "relaxed_in": "r²SCAN+rVV10", "starting_structure": "a calculated one from the Materials Cloud three-dimensional crystals database, as copied in the data set Massive Atomic Diversity"}, "ground_state": {"method": "r²SCAN+rVV10", "program": "dft", "energy_above_hull_meV_per_atom": 115}, "notes_on_the_results": {"notes": ["By their coarse meshes of k-points, the list's energies can be several meV off.", "The lowest orders that were compared lie within 1 meV per magnetic atom of each other, so in this method the crystal would order only below about 10 K, if at all, unless other pairs of spins couple more strongly.", "The magnetic order is undecided, since the lowest states are too close to rank with confidence. One of them has opposed spins and no net moment, and the values are for another.", "No state is clearly lower than this one, of those found from eight collinear starts. The list's distances and energies, per Co, are from rougher runs with fewer k-points, on the structure relaxed from parallel spins. With the full k-points, and relaxed only where that promised a gain, the best other state lies 0.3 meV per Co lower. That is so slight that parallel spins are shown by convention. The gap depends on the order: in r²SCAN+rVV10 and on the same k-points, another state, with opposed spins and no net moment, has a gap that is 0.09 eV wider. The list leaves out further states, from 0.0 up."]}}